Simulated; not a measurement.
{"formula": "Hf6PtIn2", "space_group": "P-62m", "property": "Bader charges", "method": {"name": "r²SCAN, with Bader's analysis of the density", "program": "our DFT code", "known_error": "In our tests on over 100 crystals, our DFT code's and VASP's mean charges of an element differed by 0.01 e in the median, and by about 0.3 e at most, in perchlorates, where our DFT code's match a calculation with all the electrons."}, "notes": ["Sites are numbered by element in the order of the structure's list, and are given only where an element's atoms differ by 0.05 e or more.", "A Bader charge is not an oxidation state: in a salt it's usually smaller, and in an alloy it also counts how the atoms share the space.", "Our own script averages the atoms' charges, and gives any maximum of the density on a bond between two like atoms of a non-metal or metalloid to those atoms.", "Electrons between the atoms, as in an electride, count as an atom's unless the density has a maximum there.", "The values leave out spin–orbit coupling."], "values": {"mean_charges_e": {"Hf": 0.95, "Pt": -2.66, "In": -1.51}, "charges_of_unlike_sites_e": {"Hf1": 0.86, "Hf2": 1.04}, "mean_basin_volumes_Å3": {"Hf": 18.5, "Pt": 27.2, "In": 27.2}}, "structure": {"cell": {"a": 8.076, "c": 3.411}, "sites": [["Hf", "3f", 0.3926, 0, 0], ["Hf", "3g", 0.7421, 0, 0.5], ["Pt", "1a", 0, 0, 0], ["In", "2d", "1/3", "2/3", 0.5]], "relaxed_in": "r²SCAN", "starting_structure": "a calculated one from the Alexandria database"}, "ground_state": {"method": "r²SCAN", "program": "our DFT code", "energy_above_hull_meV_per_atom": 0, "magnetic_order": "none"}, "run_times": {"this_property": ["Our DFT code, r²SCAN single point with Bader charges (9 atoms, 540 k-points): 74 s on 4 vCPUs (AMD EPYC)."]}}